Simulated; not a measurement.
{"material": "Tl(0001) on O-ended PdCoO₂(0001) (delafossite structure)", "family": "metal films on metallic oxides", "design": {"metal": "Tl(0001)", "substrate": "PdCoO2(0001):O"}, "interface": "Tl(0001) on O-ended PdCoO₂(0001) (delafossite structure)", "metal_structure": "hcp", "model": "A clean film on a clean face, at 0 K. It is strained to a common cell with at least six of its atoms to a layer, and never to a smaller one or a multiple of that, even where the two lattices match, so it usually meets the face at many different sites. The work of adhesion is the work to part them, or twice the metal's surface energy if that is less. The contact angle follows from it by the Young–Dupré equation.", "method": "r²SCAN+rVV10 with PAW at 450 eV, in the DFT code. The learned potential PET-MAD searched for the face's reconstruction and the film's placing, and DFT relaxed the lowest that it found, with the ceramic's lower half held and the film's outer layers rigid. There is no dipole correction. Each material's crystal and surface energy, and an insulator's band edges, were calculated once beforehand, and aren't among this design's timed runs.", "check_against_measurements": {"summary": "No measurement of wetting was found for these crystals, so the values are unchecked. On insulating oxides and halides, the same method's changes were 0.73 J/m² off, against 0.84 for predicting none.", "properties": {}}, "warnings": ["This face's ending names its highest atoms, or an ionic crystal's highest cation, which needn't make up its whole outer plane."], "caution": "Some of these results are doubtful; see the notes after them.", "work_of_adhesion_J_per_m2": 0.94, "work_to_part_J_per_m2": 2.48, "work_to_part_before_sides_relax_J_per_m2": 2.76, "work_to_part_by_PET_MAD_J_per_m2": 1.83, "contact_angle_degrees": 0, "metal_surface_energy_J_per_m2": 0.47, "ceramic_surface_energy_mean_of_both_faces_J_per_m2": 2.5, "first_layer_above_highest_ceramic_atom_angstrom": 2.13, "first_layer_to_nearest_ceramic_atom": {"Tl–Pd": {"least_angstrom": 5.95, "mean_angstrom": 6.18}, "Tl–O": {"least_angstrom": 2.36, "mean_angstrom": 2.42}, "Tl–Co": {"least_angstrom": 3.03, "mean_angstrom": 3.31}}, "in_the_top_angstrom_of_a_cell_of_the_bare_face": "1 O and 1 Co", "area_angstrom2": 89.1, "film_principal_strains": [-0.0308, -0.0308], "angle_as_laid_between_film_shortest_in_plane_bond_and_face_shortest_repeat_degrees": 13.9, "k_mesh": [3, 3, 1], "crystals": ["PdCoO₂ is indexed in R-3m, with a = 2.814 Å, c = 17.721 Å, as DFT relaxed it. It started from the Materials Project's entry mp-18919, which PET-MAD relaxed first."], "structure_relaxed_by_PET_MAD": {"cell_angstrom": [[-9.848, 2.437, 0.0], [2.814, -9.747, 0.0], [0.0, 0.0, 32.035]], "elements": ["Pd", "Pd", "Pd", "Pd", "Pd", "Pd", "Pd", "Pd", "Pd", "Pd", "Pd", "Pd", "Pd", "O", "O", "O", "O", "O", "O", "O", "O", "O", "O", "O", "O", "O", "Co", "Co", "Co", "Co", "Co", "Co", "Co", "Co", "Co", "Co", "Co", "Co", "Co", "O", "O", "O", "O", "O", "O", "O", "O", "O", "O", "O", "O", "O", "Pd", "Pd", "Pd", "Pd", "Pd", "Pd", "Pd", "Pd", "Pd", "Pd", "Pd", "Pd", "Pd", "O", "O", "O", "O", "O", "O", "O", "O", "O", "O", "O", "O", "O", "Co", "Co", "Co", "Co", "Co", "Co", "Co", "Co", "Co", "Co", "Co", "Co", "Co", "O", "O", "O", "O", "O", "O", "O", "O", "O", "O", "O", "O", "O", "Tl", "Tl", "Tl", "Tl", "Tl", "Tl", "Tl", "Tl", "Tl", "Tl", "Tl", "Tl", "Tl", "Tl", "Tl", "Tl", "Tl", "Tl", "Tl", "Tl", "Tl", "Tl", "Tl", "Tl", "Tl", "Tl", "Tl", "Tl", "Tl", "Tl", "Tl", "Tl", "Tl", "Tl", "Tl", "Tl"], "positions_angstrom": [[-2.811, -6.494, 5.5], [-4.218, -4.057, 5.5], [-5.625, -1.62, 5.5], [-7.032, 0.816, 5.5], [0.003, -6.494, 5.5], [-1.404, -4.057, 5.5], [-2.811, -1.62, 5.5], [-4.218, 0.816, 5.5], [-7.032, -4.057, 5.5], [-8.438, -1.62, 5.5], [0.003, -1.62, 5.5], [1.41, -8.931, 5.5], [-5.625, -6.494, 5.5], [-2.813, -6.498, 7.548], [-4.22, -4.061, 7.548], [-5.627, -1.624, 7.548], [-7.034, 0.813, 7.548], [0.001, -6.498, 7.548], [-1.406, -4.061, 7.548], [-2.813, -1.624, 7.548], [-4.22, 0.813, 7.548], [-7.034, -4.061, 7.548], [-8.441, -1.624, 7.548], [0.0, -1.624, 7.548], [1.407, -8.934, 7.548], [-5.627, -6.498, 7.548], [-4.22, -7.31, 8.507], [-5.627, -4.873, 8.507], [-7.034, -2.436, 8.507], [-8.441, 0.0, 8.507], [-1.406, -7.31, 8.507], [-2.813, -4.873, 8.507], [-4.22, -2.436, 8.507], [-5.627, 0.0, 8.507], [1.407, -7.31, 8.507], [0.0, -4.873, 8.507], [-1.406, -2.436, 8.507], [-2.813, 0.0, 8.507], [-7.034, -7.31, 8.507], [-4.22, -5.686, 9.472], [-5.627, -3.249, 9.472], [-7.034, -0.812, 9.472], [-8.441, 1.624, 9.472], [-1.407, -5.686, 9.472], [-2.814, -3.249, 9.472], [-4.221, -0.812, 9.472], [-2.814, -8.123, 9.472], [1.407, -5.686, 9.472], [0.0, -3.249, 9.472], [-1.407, -0.812, 9.472], [0.0, -8.123, 9.472], [-7.034, -5.686, 9.472], [-4.221, -5.692, 11.464], [-5.635, -3.255, 11.463], [-7.04, -0.818, 11.468], [-8.443, 1.618, 11.468], [-1.41, -5.688, 11.468], [-2.816, -3.249, 11.464], [-4.225, -0.817, 11.467], [-2.816, -8.128, 11.468], [1.402, -5.691, 11.468], [-0.003, -3.252, 11.468], [-1.41, -0.815, 11.469], [-0.003, -8.127, 11.468], [-7.036, -5.692, 11.467], [-4.22, -5.695, 13.451], [-5.641, -3.26, 13.45], [-7.044, -0.822, 13.46], [-8.443, 1.616, 13.461], [-1.413, -5.687, 13.458], [-2.82, -3.246, 13.452], [-4.231, -0.821, 13.458], [-2.818, -8.129, 13.46], [1.4, -5.695, 13.46], [-0.007, -3.252, 13.461], [-1.414, -0.817, 13.461], [-0.006, -8.129, 13.459], [-7.036, -5.696, 13.458], [-2.817, -6.502, 14.417], [-4.228, -4.067, 14.393], [-5.638, -1.638, 14.412], [-7.04, 0.802, 14.422], [-0.009, -6.503, 14.418], [-1.418, -4.061, 14.414], [-2.824, -1.629, 14.419], [-4.228, 0.804, 14.416], [-7.04, -4.073, 14.417], [-8.451, -1.632, 14.422], [-0.005, -1.629, 14.423], [1.403, -8.941, 14.417], [-5.626, -6.504, 14.414], [-4.219, -7.321, 15.383], [-5.628, -4.882, 15.389], [-7.046, -2.448, 15.381], [-8.447, -0.008, 15.376], [-1.408, -7.325, 15.399], [-2.82, -4.876, 15.388], [-4.231, -2.443, 15.39], [-5.628, -0.011, 15.382], [1.391, -7.317, 15.4], [-0.013, -4.882, 15.382], [-1.413, -2.435, 15.382], [-2.817, 0.004, 15.399], [-7.038, -7.311, 15.383], [0.04, -8.173, 17.416], [-1.801, -1.671, 17.61], [-6.525, -6.521, 17.586], [-0.924, -4.943, 17.593], [-8.409, -0.05, 17.741], [-3.244, -7.408, 17.571], [-7.486, -3.28, 17.585], [-5.084, -0.896, 17.554], [-4.178, -4.125, 17.4], [-1.79, -8.707, 20.892], [-3.67, -2.214, 20.889], [1.486, -9.522, 20.886], [-2.74, -5.465, 20.887], [-0.392, -3.028, 20.915], [-5.084, -7.897, 20.909], [0.55, -6.267, 20.887], [-6.95, -1.393, 20.905], [-6.018, -4.644, 20.887], [0.074, -8.186, 23.777], [-1.801, -1.688, 23.777], [-6.491, -6.561, 23.777], [-0.863, -4.937, 23.777], [-8.367, -0.063, 23.777], [-3.208, -7.373, 23.777], [-7.429, -3.312, 23.777], [-5.084, -0.875, 23.777], [-4.146, -4.124, 23.777], [-1.801, -8.727, 26.535], [-3.677, -2.229, 26.535], [1.481, -9.539, 26.535], [-2.739, -5.478, 26.535], [-0.394, -3.041, 26.535], [-5.084, -7.915, 26.535], [0.543, -6.29, 26.535], [-6.96, -1.417, 26.535], [-6.022, -4.666, 26.535]]}, "structure_relaxed_by_DFT": {"cell_angstrom": [[-9.848, 2.437, 0.0], [2.814, -9.747, 0.0], [0.0, 0.0, 32.035]], "elements": ["Pd", "Pd", "Pd", "Pd", "Pd", "Pd", "Pd", "Pd", "Pd", "Pd", "Pd", "Pd", "Pd", "O", "O", "O", "O", "O", "O", "O", "O", "O", "O", "O", "O", "O", "Co", "Co", "Co", "Co", "Co", "Co", "Co", "Co", "Co", "Co", "Co", "Co", "Co", "O", "O", "O", "O", "O", "O", "O", "O", "O", "O", "O", "O", "O", "Pd", "Pd", "Pd", "Pd", "Pd", "Pd", "Pd", "Pd", "Pd", "Pd", "Pd", "Pd", "Pd", "O", "O", "O", "O", "O", "O", "O", "O", "O", "O", "O", "O", "O", "Co", "Co", "Co", "Co", "Co", "Co", "Co", "Co", "Co", "Co", "Co", "Co", "Co", "O", "O", "O", "O", "O", "O", "O", "O", "O", "O", "O", "O", "O", "Tl", "Tl", "Tl", "Tl", "Tl", "Tl", "Tl", "Tl", "Tl", "Tl", "Tl", "Tl", "Tl", "Tl", "Tl", "Tl", "Tl", "Tl", "Tl", "Tl", "Tl", "Tl", "Tl", "Tl", "Tl", "Tl", "Tl", "Tl", "Tl", "Tl", "Tl", "Tl", "Tl", "Tl", "Tl", "Tl"], "positions_angstrom": [[-2.811, -6.494, 5.5], [-4.218, -4.057, 5.5], [-5.625, -1.62, 5.5], [-7.032, 0.816, 5.5], [0.003, -6.494, 5.5], [-1.404, -4.057, 5.5], [-2.811, -1.62, 5.5], [-4.218, 0.816, 5.5], [-7.032, -4.057, 5.5], [-8.438, -1.62, 5.5], [0.003, -1.62, 5.5], [1.41, -8.931, 5.5], [-5.625, -6.494, 5.5], [-2.813, -6.498, 7.548], [-4.22, -4.061, 7.548], [-5.627, -1.624, 7.548], [-7.034, 0.813, 7.548], [0.001, -6.498, 7.548], [-1.406, -4.061, 7.548], [-2.813, -1.624, 7.548], [-4.22, 0.813, 7.548], [-7.034, -4.061, 7.548], [-8.441, -1.624, 7.548], [0.0, -1.624, 7.548], [1.407, -8.934, 7.548], [-5.627, -6.498, 7.548], [-4.22, -7.31, 8.507], [-5.627, -4.873, 8.507], [-7.034, -2.436, 8.507], [-8.441, 0.0, 8.507], [-1.406, -7.31, 8.507], [-2.813, -4.873, 8.507], [-4.22, -2.436, 8.507], [-5.627, 0.0, 8.507], [1.407, -7.31, 8.507], [0.0, -4.873, 8.507], [-1.406, -2.436, 8.507], [-2.813, 0.0, 8.507], [-7.034, -7.31, 8.507], [-4.22, -5.686, 9.472], [-5.627, -3.249, 9.472], [-7.034, -0.812, 9.472], [-8.441, 1.624, 9.472], [-1.407, -5.686, 9.472], [-2.814, -3.249, 9.472], [-4.221, -0.812, 9.472], [-2.814, -8.123, 9.472], [1.407, -5.686, 9.472], [0.0, -3.249, 9.472], [-1.407, -0.812, 9.472], [0.0, -8.123, 9.472], [-7.034, -5.686, 9.472], [-4.217, -5.685, 11.468], [-5.628, -3.249, 11.468], [-7.034, -0.812, 11.469], [-8.438, 1.626, 11.469], [-1.407, -5.683, 11.47], [-2.812, -3.245, 11.468], [-4.219, -0.812, 11.47], [-2.811, -8.122, 11.47], [1.407, -5.685, 11.47], [0.001, -3.246, 11.469], [-1.405, -0.809, 11.47], [0.002, -8.121, 11.471], [-7.031, -5.684, 11.47], [-4.213, -5.684, 13.455], [-5.628, -3.25, 13.454], [-7.032, -0.813, 13.456], [-8.436, 1.627, 13.456], [-1.406, -5.681, 13.459], [-2.812, -3.241, 13.455], [-4.219, -0.813, 13.458], [-2.808, -8.12, 13.459], [1.408, -5.687, 13.458], [0.001, -3.245, 13.457], [-1.406, -0.808, 13.459], [0.003, -8.12, 13.46], [-7.028, -5.683, 13.458], [-2.81, -6.494, 14.418], [-4.218, -4.059, 14.402], [-5.624, -1.626, 14.413], [-7.031, 0.813, 14.418], [0.0, -6.496, 14.419], [-1.408, -4.057, 14.415], [-2.813, -1.622, 14.419], [-4.216, 0.813, 14.417], [-7.03, -4.061, 14.416], [-8.439, -1.623, 14.418], [0.004, -1.621, 14.418], [1.411, -8.93, 14.417], [-5.621, -6.493, 14.414], [-4.215, -7.312, 15.395], [-5.622, -4.871, 15.41], [-7.035, -2.436, 15.394], [-8.438, 0.002, 15.383], [-1.402, -7.318, 15.421], [-2.812, -4.871, 15.409], [-4.219, -2.435, 15.412], [-5.619, 0.001, 15.396], [1.4, -7.306, 15.418], [-0.001, -4.874, 15.393], [-1.403, -2.43, 15.393], [-2.806, 0.01, 15.417], [-7.032, -7.304, 15.393], [0.046, -8.18, 17.418], [-1.827, -1.609, 17.591], [-6.446, -6.555, 17.581], [-0.931, -4.886, 17.586], [-8.399, -0.071, 17.74], [-3.168, -7.407, 17.55], [-7.516, -3.357, 17.553], [-5.133, -0.929, 17.551], [-4.175, -4.112, 17.427], [-1.78, -8.738, 20.639], [-3.675, -2.227, 20.654], [1.496, -9.508, 20.643], [-2.764, -5.481, 20.648], [-0.42, -3.03, 20.678], [-5.072, -7.906, 20.669], [0.515, -6.28, 20.64], [-6.961, -1.422, 20.668], [-6.024, -4.642, 20.651], [0.074, -8.179, 23.504], [-1.802, -1.681, 23.504], [-6.492, -6.554, 23.504], [-0.864, -4.93, 23.504], [-8.367, -0.056, 23.504], [-3.209, -7.367, 23.504], [-7.43, -3.305, 23.504], [-5.085, -0.869, 23.504], [-4.147, -4.118, 23.504], [-1.802, -8.72, 26.263], [-3.678, -2.222, 26.263], [1.48, -9.533, 26.263], [-2.74, -5.471, 26.263], [-0.395, -3.035, 26.263], [-5.085, -7.908, 26.263], [0.543, -6.284, 26.263], [-6.961, -1.41, 26.263], [-6.023, -4.659, 26.263]]}, "work_of_adhesion_is_capped": "The calculated work to part is larger than the metal's own work of cohesion, so the work of adhesion is the latter. The work to part is the interface's, and a margin of under about 0.1 J/m² doesn't settle which would break first.", "notes_on_the_results": {"known_limit": "The work to part is the strained film's, while the metal's surface energy is the unstrained one. The contact angle, the cap on the work of adhesion and any interface energy therefore mix the two, and may be biased where the strain changes the film's area by over 5%, as it does in this cell. The size of that bias wasn't calculated. There is no Hubbard U, and no spin unless the metal is a magnet, so the oxide's metal ions at the cut face may be poorly described. "}, "run_times": ["search of a film's placings with PET-MAD (140 atoms): 58 s on 16 vCPUs (AMD EPYC).", "r²SCAN+rVV10 relaxation of a slab, 5 runs (36 to 140 atoms): 23 to 407 s each on 16 vCPUs (AMD EPYC)."]}